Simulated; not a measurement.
{"property": "binding energies and charge levels of a defect pair", "host": "zinc-blende ZnS", "formula": "ZnS", "space_group": "F-43m", "defect": "Cl on a site of S next to an interstitial H", "symbol": "Cl_S–H_i", "method": "The defects' values and the gaps are calculated by DFT, and not measured. The main ones are the hybrid HSE06's, with r²SCAN's beside them where those were obtained. The program is the DFT code, a plane-wave PAW code, at 420 eV, with one mean-value k-point in each supercell. In every functional the cell is held at r²SCAN's lattice, and the host's sites and the distances between them are r²SCAN's. At each charge r²SCAN relaxed many starts in the small cell (sites, bonds made or broken, spins and random moves), and the best of those in the main cell. HSE06 then relaxed the best few at the charges that might be stable, with further starts where a carrier might settle on one atom. Charged cells have Kumagai and Oba's correction (Phys. Rev. B 89, 195205), by our own code, with the static permittivity. Band edges are the perfect crystal's in the same functional, a hybrid's from a coarse mesh plus r²SCAN's change to a fine one, and they aren't shifted to the measured gap. As a check of the size, r²SCAN's lowest structures were relaxed again in the large cell. There is no spin–orbit coupling, dispersion term or vibrational energy. Each run's spin is collinear and fixed. Open shells with no net spin were tried only on dangling bonds in a covalent crystal, or where some moments had turned over by themselves. Holes on separate anions were mostly tried only with parallel spins, so their net spin is undecided.", "known_error": "Against 60 measured levels of pairs, most of them in Si and none a deep one in an oxide, this method's HSE06 missed by 0.09 eV on average and by at most 0.42, so close levels or spins may be in the wrong order, and 14 of the 60 came out metastable or at or beyond a band's edge. Against 18 measured binding energies HSE06 missed by 0.21 eV on average and by at most 0.74, nearly always binding too strongly. Other functionals' values weren't checked against measurements. Levels in wide-gap oxides and nitrides are probably less sure, since they move with the share of exact exchange. The large cell moved about 95% of r²SCAN's levels and bindings by 0.09 eV or less, though it tends to move a layered host's further. Searching 61 defects again, with three times the random moves, found a lower state in HSE06 for 5 of them, by 0.2 to 0.5 eV, and at 7 of 183 stable charges.", "definitions": "The two parts are nearest neighbours of their kinds of site, and an interstitial lies beside its partner or on an atom beside it. A binding energy is the separate parts' energy less the pair's, so it's positive where they attract. At a fixed charge the parts share it in the cheapest way that their counted states allow, which may leave a hole (h⁺) or an electron (e⁻) to the crystal. At a given Fermi level each has its own stable charge, and electrons come and go at that level. A neutral defect is the lowest of its neutral state and its charged ones with their carriers given to the crystal, at the band's edge or self-trapped. Each charge has the lowest sites, shape and spin that were found for it, so a level may join states on unlike sites. Levels are thermodynamic. Stable charges, structures and unlabelled values are HSE06's. A level at or just beyond an edge is of a localised state, and may lie inside the real gap, above all where HSE06's is too narrow. Another functional's values are for the same charges, from its own valence band, and may lie outside its own gap. They're left out where no such state was obtained in it, or its lowest isn't counted. A state isn't counted if a carrier has over 30% of its weight spread on the far half of the atoms, so shallow, hydrogen-like levels are missing, and such a donor or acceptor shows as charged across the gap. Nor is one in which the host breaks down at an extreme charge, by joining its anions with more holes than the parts bring or by further atoms leaving their sites, though most that have a milder charge's shape do count, as do most pairs with v_O at +2. Such states weren't searched in full. A state's energy is its cell's less the perfect cell's, with its electrons exchanged at the valence band's top and no reservoir for its atoms. Its nearest atoms are in Å from its middle. An atom's moment is the spin in its share of the cell, which can be a neighbour's dangling bond's. A small v is a vacancy.", "notes_with_values_in_HSE06_unless_they_name_another_method": ["Some of these results are doubtful; see the notes after them."], "band_gap_eV": {"HSE06": 3.37, "r2SCAN": 2.7}, "binding_energies": {"at_fixed_charge": [{"reaction": "Cl_S(+1) + H_i(+1) → Cl_S–H_i(+2)", "binding_eV": {"HSE06": -0.45, "r2SCAN": -0.46, "r2SCAN_in_the_large_cell": -0.47}}, {"reaction": "Cl_S(+1) + H_i(-1) → Cl_S–H_i(0)", "binding_eV": {"HSE06": 0.96, "r2SCAN": 0.96, "r2SCAN_in_the_large_cell": 0.97}}], "by_fermi_level_in_HSE06": [{"fermi_level": "the valence band's top", "reaction": "Cl_S(+1) + H_i(+1) → Cl_S–H_i(+2)", "binding_eV": {"HSE06": -0.45}}, {"fermi_level": "mid-gap", "reaction": "Cl_S(+1) + H_i(+1) + 2 e⁻ → Cl_S–H_i(0)", "binding_eV": {"HSE06": -0.08}}, {"fermi_level": "the conduction band's bottom", "reaction": "Cl_S(+1) + H_i(-1) → Cl_S–H_i(0)", "binding_eV": {"HSE06": 0.96}}], "between_neutral_defects_in_HSE06": {"binding_eV": {"HSE06": 2.65}, "with_their_carriers_in_the_crystal": ["Cl_S(+1)"]}}, "stable_charges_in_HSE06": [2, 0], "charge_transition_levels": [{"transition": "(+2/0)", "above_valence_band_eV": {"HSE06": 1.5, "r2SCAN": 0.99, "r2SCAN_in_the_large_cell": 0.98}, "below_conduction_band_in_HSE06_eV": 1.87}], "levels_of_metastable_charges_between": [{"transition": "(+2/+1)", "above_valence_band_eV": {"HSE06": 2.24, "r2SCAN": 1.64}, "below_conduction_band_in_HSE06_eV": 1.14}, {"transition": "(+1/0)", "above_valence_band_eV": {"HSE06": 0.77, "r2SCAN": 0.34}, "below_conduction_band_in_HSE06_eV": 2.6}], "parts_alone": {"Cl_S": {"stable_charges_in_HSE06": [1], "charge_transition_levels": [], "levels_at_or_just_beyond_an_edge_in_HSE06": [{"transition": "(+1/-1)", "above_valence_band_eV": {"HSE06": 3.39, "r2SCAN": 2.84, "r2SCAN_in_the_large_cell": 2.84}, "below_conduction_band_in_HSE06_eV": -0.02}]}, "H_i": {"stable_charges_in_HSE06": [1, -1], "charge_transition_levels": [{"transition": "(+1/-1)", "above_valence_band_eV": {"HSE06": 2.2, "r2SCAN": 1.7, "r2SCAN_in_the_large_cell": 1.7}, "below_conduction_band_in_HSE06_eV": 1.17}], "levels_of_metastable_charges_between": [{"transition": "(+1/0)", "above_valence_band_eV": {"HSE06": 2.72, "r2SCAN": 2.16, "r2SCAN_in_the_large_cell": 2.16}, "below_conduction_band_in_HSE06_eV": 0.65}, {"transition": "(0/-1)", "above_valence_band_eV": {"HSE06": 1.68, "r2SCAN": 1.24, "r2SCAN_in_the_large_cell": 1.24}, "below_conduction_band_in_HSE06_eV": 1.69}]}}, "states": [{"method": "HSE06", "charge": 2, "stable_for_fermi_levels_eV": [0.0, 1.5], "net_spin_μB": 0, "structure": "One H lies between the sites, with 1 S at 1.35 Å. One Cl lies on a 4-fold site of S, with 4 Zn at 2.54 to 2.62 Å and 1 H at 2.67 Å. Those two atoms are 2.67 Å apart. Of the host's other atoms, these have drawn apart: S–Zn from 2.33 to 3.21 Å.", "energy_eV": {"HSE06": -194.772}, "of_which_Kumagai_Oba_correction_eV": 0.551, "nearest_atoms": ["H -0.88 -0.88 0.50", "Cl 0.88 0.88 -0.50", "S -1.65 -1.64 -0.30", "Zn -0.53 -0.53 -2.07", "Zn 2.36 2.36 -1.98", "Zn -3.36 -0.38 0.97", "Zn -0.38 -3.36 0.97", "Zn 2.37 -0.63 1.01", "Zn -0.64 2.38 1.02", "S -1.85 0.86 2.25", "S 0.86 -1.85 2.24", "Zn -0.48 -0.49 3.62"], "next_state_found": {"method": "HSE06", "higher_by_eV": {"HSE06": 0.13}, "net_spin_μB": 0, "structure": "One Cl lies on a 4-fold site of S, with 4 Zn at 2.35 to 2.67 Å. One H lies between the sites, with 1 S at 1.34 Å. Those two atoms are 3.06 Å apart. Of the host's other atoms, these have drawn apart: S–Zn from 2.33 to 3.49 Å."}}, {"method": "HSE06", "charge": 1, "stable_for_fermi_levels_eV": null, "net_spin_μB": 1, "structure": "One Cl lies on a 4-fold site of S, with 4 Zn at 2.53 to 2.72 Å. One H lies between the sites, with 4 Zn at 2.04 to 2.33 Å. Those two atoms are 4.75 Å apart. Its largest moments, in μB, are 0.60 on H.", "energy_eV": {"HSE06": -192.536}, "of_which_Kumagai_Oba_correction_eV": 0.142}, {"method": "HSE06", "charge": 0, "stable_for_fermi_levels_eV": [1.5, 3.37], "net_spin_μB": 0, "structure": "One Cl lies 0.61 Å from a 4-fold site of S, with 4 Zn at 2.36 to 2.78 Å and 1 H at 2.59 Å. One H lies between the sites, with 2 Zn at 1.71 Å. Those two atoms are 2.59 Å apart.", "energy_eV": {"HSE06": -191.767}, "of_which_Kumagai_Oba_correction_eV": 0, "nearest_atoms": ["Cl 0.00 1.29 0.00", "H 0.00 -1.29 0.00", "Zn 1.18 -0.93 1.18", "Zn -1.18 -0.93 -1.18", "Zn -1.51 2.29 1.51", "Zn 1.51 2.29 -1.51", "Zn -1.37 -3.37 1.38", "Zn 1.38 -3.38 -1.38", "S -2.79 -2.08 0.05", "S -0.05 -2.08 2.79", "S 0.05 -2.08 -2.79", "S 2.79 -2.08 -0.05"], "next_state_found": {"method": "HSE06", "higher_by_eV": {"HSE06": 0.16}, "net_spin_μB": 0, "structure": "One Cl lies on a 4-fold site of S, with 3 Zn at 2.46 Å. One H lies between the sites, with 1 Zn at 1.65 Å. Those two atoms are 4.94 Å apart."}}], "search": {"charges_tried": [-2, -1, 0, 1, 2, 3, 4], "r2SCAN_relaxations_in_the_small_cell": 354, "r2SCAN_relaxations_in_the_main_cell": 38, "HSE06_relaxations": 9}, "host_crystal": {"lattice": "relaxed in r²SCAN", "primitive_cell_Å": ["2.6945 -2.6945 0.0000", "-2.6945 0.0000 -2.6945", "2.6945 2.6945 0.0000"], "atoms_Å": ["Zn 0.0000 0.0000 0.0000", "S 1.3472 -1.3472 -1.3472"], "static_permittivity_in_r2SCAN_xx_yy_zz": [8.5, 8.5, 8.5], "supercells": {"small": {"atoms": 64, "nearest_image_Å": 10.8}, "main": {"atoms": 216, "nearest_image_Å": 16.2, "matrix": [[-3, 0, 3], [-3, 0, -3], [-3, -6, -3]], "k_point": [0.23, -0.23, -0.25]}, "large": {"atoms": 512, "nearest_image_Å": 21.6}}}, "notes_on_the_results": {"notes_with_values_in_HSE06_unless_they_name_another_method": ["Cl_S–H_i(+2) was, in r²SCAN, 0.19 eV lower with its parts further apart, which isn't counted.", "Cl_S(-1) has more of the host's atoms off their sites than at +1, so its further carriers may be held by the rearranged host as much as by the defect."]}, "run_times": ["search of many r²SCAN relaxations, four at a time, in the small cell, 11 runs (64 to 65 atoms): 752 to 1,993 s each on 16 vCPUs (AMD EPYC).", "r²SCAN relaxation, in the main cell, 39 runs: 4 to 12 s each on one H100.", "HSE06 band edges, in the primitive cell (2 atoms): 10 s on 32 vCPUs (AMD EPYC).", "r²SCAN band edges, in the primitive cell, 2 runs (2 atoms): 5 to 21 s each on 32 vCPUs (AMD EPYC).", "HSE06 relaxation, in the main cell, 10 runs: 10 to 37 s each on one H100.", "r²SCAN relaxation, in the large cell, 3 runs: 10 to 15 s each on one H100."]}